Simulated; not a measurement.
{"formula": "C15H7F3N2OS", "space_group": "P-1", "property": "orbital make-up of the electronic states", "method": {"name": "r²SCAN+rVV10, with Löwdin's projections of the states", "program": "our DFT code", "known_error": "In our tests on 61 crystals, our DFT code and VASP agreed within 0.05 eV on a centre and 1 point on a share nine times in ten, but another choice of orbitals often changes a share by 10 to 60% of itself, and typically moves a centre by 0.1 eV, or by 0.3 for an early metal's d and 0.7 for a metal's p."}, "notes": ["Our DFT code projects the states on free atoms' orbitals, made orthogonal by Löwdin's method, and our own script averages over energy, so counts and shares are approximate.", "A shell's centre is the mean energy of the middle 80% of its filled states, over all its element's atoms, and its marks are the means around their 10% and 90% points. Its count includes its share of the bonds, so a formally empty shell has one too.", "What a shell has below the lowest energy that is counted, as in the 2s bands of N, O and F, is left out, so its count can be short.", "Energies are from the valence-band top, and states are counted down to −12 eV. A shell may have gaps between its marks, so its centre is a mean and needn't be a level. Weight in a distant band can pull a mark far out, and the centre too.", "The shares of the highest filled and the lowest empty state are means over any states that are degenerate with them. Those within 0.3 eV can differ, since a flatter band nearby can outweigh that state.", "The rest of the states lies in shells that aren't named, such as most elements' outer s, or in no orbital, as between the atoms.", "The remaining notes are on the crystal's structure and ground state.", "In a crystal of molecules, the gap in r²SCAN+rVV10 was typically 35 to 45% narrower than by G₀W₀ in our tests."], "structure": {"cell": {"a": 7.831, "b": 7.989, "c": 11.18, "alpha": 101.94, "beta": 102.31, "gamma": 95.99}, "sites": [["C", "2i", 0.0167, 0.2655, 0.4644], ["C", "2i", 0.0388, 0.8998, 0.7508], ["C", "2i", 0.0811, 0.8698, 0.6339], ["C", "2i", 0.0982, 0.2072, 0.2294], ["C", "2i", 0.1139, 0.699, 0.1], ["C", "2i", 0.1351, 0.5941, 0.185], ["C", "2i", 0.1542, 0.3736, 0.4454], ["C", "2i", 0.1913, 0.3437, 0.3279], ["C", "2i", 0.2542, 0.7583, 0.0539], ["C", "2i", 0.2998, 0.546, 0.2257], ["C", "2i", 0.3917, 0.4534, 0.7841], ["C", "2i", 0.4373, 0.9035, 0.6445], ["C", "2i", 0.4186, 0.71, 0.0938], ["C", "2i", 0.437, 0.2339, 0.9537], ["C", "2i", 0.4434, 0.6025, 0.1799], ["H", "2i", -0.0134, 0.2866, 0.5561], ["H", "2i", -0.0155, 0.734, 0.0688], ["H", "2i", 0.0236, 0.5483, 0.2191], ["H", "2i", 0.1135, 1.0073, 0.8257], ["H", "2i", 0.136, 0.1848, 0.1404], ["H", "2i", 0.2318, 0.4789, 0.5208], ["H", "2i", 0.2383, 0.8401, -0.0124], ["O", "2i", 0.3331, 0.449, 0.3112], ["N", "2i", 0.2572, 0.5011, 0.7578], ["N", "2i", 0.3191, 0.1904, 0.9932], ["S", "2i", 0.2501, 0.0149, 0.6086], ["F", "2i", 0.4249, 0.753, 0.5605], ["F", "2i", 0.4181, 0.9927, 0.3584], ["F", "2i", 0.4637, 0.868, 0.7585]], "relaxed_in": "r²SCAN+rVV10", "starting_structure": "a measured one from the Crystallography Open Database"}, "values": {"filled_shells": {"C 2p": {"electrons_per_atom": 2.6, "centre_eV": -4.91, "lower_mark_eV": -9.9, "upper_mark_eV": -0.8}, "H 1s": {"electrons_per_atom": 0.7, "centre_eV": -5.62, "lower_mark_eV": -9.7, "upper_mark_eV": -2.9}, "O 2p": {"electrons_per_atom": 4.3, "centre_eV": -4.88, "lower_mark_eV": -9.8, "upper_mark_eV": -0.9}, "N 2p": {"electrons_per_atom": 3.5, "centre_eV": -3.22, "lower_mark_eV": -4.5, "upper_mark_eV": -1.8}, "S 3p": {"electrons_per_atom": 4.0, "centre_eV": -2.04, "lower_mark_eV": -6.7, "upper_mark_eV": -0.2}, "F 2p": {"electrons_per_atom": 5.2, "centre_eV": -5.85, "lower_mark_eV": -9.5, "upper_mark_eV": -3.8}}, "shares_within_0.3_eV_of_the_valence_band_top_percent": {"C 2p": 47, "S 3p": 34, "O 2p": 11, "N 2p": 3, "F 2p": 2, "the rest": 2}, "shares_within_0.3_eV_of_the_conduction_band_bottom_percent": {"C 2p": 74, "N 2p": 23, "the rest": 3}, "shares_of_the_highest_filled_state_percent": {"C 2p": 59, "S 3p": 20, "O 2p": 12, "F 2p": 3, "N 2p": 2, "the rest": 3}, "shares_of_the_lowest_empty_state_percent": {"C 2p": 71, "N 2p": 25, "the rest": 4}}, "ground_state": {"method": "r²SCAN+rVV10", "program": "our DFT code", "energy_above_hull_meV_per_atom": 370, "magnetic_order": "none"}, "notes_on_the_results": {"notes": ["The remaining notes are on the crystal's structure and ground state.", "Its volume ends 8% smaller than in the measured structure from which it began. The calculation leaves out thermal and zero-point expansion."]}, "run_times": {"this_property": ["Our DFT code, r²SCAN+rVV10 single point with density of states (58 atoms, 48 k-points, 336-point k-mesh for the density of states): 2.3 min on 16 vCPUs (AMD EPYC)."]}}